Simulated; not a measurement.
{"formula": "SrSiO3", "space_group": "P-1", "property": "point defect", "of": {"defect": "interstitial H"}, "method": {"name": "r²SCAN supercell at one k-point, searched from several starting structures in PBEsol, corrected for its size, and set against HSE06's band edges", "program": "VASP 6.6.1, with our DFT code for the band edges and the permittivity, and pydefect 0.10.1 for the correction", "known_error": "Hydrogen's levels were 0.07 eV from measured ones on average in eight semiconductors, though in wide gaps it came out deep where a shallow state is also seen; formation energies were 0.5 eV off for Schottky and Frenkel pairs, nearly all in halides, and a like calculation of neutral oxygen vacancies was 0.8 eV off."}, "notes": ["Charges from +1 to −1 were calculated, in a supercell of 90 atoms whose images lie 11.0 Å apart. There, at one mean-value k-point, away from Γ, VASP relaxed eleven defect structures with PBEsol, and then, with r²SCAN, the best at each charge that the defect held. A relaxation stops, often at its first step in the second functional, once it is predicted to gain under 4 meV more in the first or 8 meV in the second, and that gain is counted. One that runs out of steps may have up to 50 meV left. The size correction (after Kumagai and Oba) uses a static permittivity of 7.7 to 8.3 by axis.", "Only its likeliest places were calculated, so a lower one may have been missed. Only the nearest neighbours are listed, so longer bonds may be left out. HSE06 often makes so wide a gap too narrow, by a few tenths of an eV or, in the widest, by over 2 eV, so levels may lie further from one edge or both than is given, and one just inside the true gap may be missed. The edges' error also passes into the formation energies of charged states, and of those with a shallow or localised carrier.", "The remaining notes are on the crystal's structure and ground state.", "A real form can lie above another if it is made at high pressure or temperature. DFT can also misrank two forms, as r²SCAN puts rutile above anatase, and hcp Co above bcc.", "The gap in r²SCAN is typically 20 to 30% too narrow, by our tests."], "caution": "The crystal's structure or ground state is in some doubt; see the notes after the results.", "values": {"host_band_gap_eV": 6.19, "stable_charges": [1, -1], "transition_levels": [{"charges": "+1/-1", "above_valence_band_eV": 4.15, "below_conduction_band_eV": 2.04}], "formation_energy_with_fermi_level_at_valence_band_top_eV": {"+1": -1.94, "0": 3.07, "-1": 6.35}, "formation_energy_with_fermi_level_in_mid_gap_eV": 1.15, "growth_for_these_energies": {"favours_the_defect": "most", "chemical_potentials_from_elements_at_0_K_eV": {"H": -0.71}, "in_equilibrium_with": ["H₂ gas at 1000 K and 1 bar"]}}, "structure": {"cell": {"a": 6.944, "b": 6.957, "c": 9.705, "alpha": 69.54, "beta": 83.24, "gamma": 75.49}, "sites": [["Sr", "2i", 0.0789, 0.4124, 0.3373], ["Sr", "2i", 0.2402, 0.251, 0.9976], ["Sr", "2i", 0.4127, 0.7704, 0.349], ["Si", "2i", 0.0445, 0.0179, 0.7044], ["Si", "2i", 0.2691, 0.7698, 0.9786], ["Si", "2i", 0.3849, 0.6636, 0.7071], ["O", "2i", 0.0318, 0.7413, 0.3943], ["O", "2i", 0.1335, 0.6034, 0.0554], ["O", "2i", 0.1363, 0.1009, 0.2611], ["O", "2i", 0.1373, 0.9937, 0.862], ["O", "2i", 0.2342, 0.8939, 0.622], ["O", "2i", 0.2731, 0.4756, 0.7377], ["O", "2i", 0.3822, 0.8371, 0.0824], ["O", "2i", 0.4254, 0.3718, 0.4004], ["O", "2i", 0.4403, 0.6866, 0.8612]], "relaxed_in": "r²SCAN", "starting_structure": "a calculated one from the Materials Project"}, "ground_state": {"method": "r²SCAN", "program": "our DFT code", "energy_above_hull_meV_per_atom": 16, "magnetic_order": "none"}, "notes_on_the_results": {"notes": ["Aligned by the mean electrostatic potential, HSE06's valence-band top lies 0.81 eV below r²SCAN's, and its conduction-band bottom 0.23 eV above r²SCAN's, whose gap is 5.15 eV with the supercell's settings. Unless it is said below, a deep level stays put while those edges move, so its depth changes by that edge's shift.", "The level (+1/−1) takes more than one electron at once (negative U), and there the charge 0 lies 0.87 eV higher.", "At a charge of +1, it has 1 O at 1.03 Å. At a charge of −1, it has 1 Si at 1.67 Å and 1 Sr at 2.45 Å.", "H₂ is taken as no richer than at 1000 K and 1 bar, and all else is at 0 K. Steam and hydrogen's other gaseous compounds are counted only as solids at 0 K, so in a crystal that hydrogen reduces easily the true formation energy is higher. With the Fermi level less than 1.94 eV above the valence-band top its energy is below zero, so it would form until it had pushed the Fermi level back.", "The remaining notes are on the crystal's structure and ground state.", "The crystal lies 16 meV per atom above another structure of this formula, a measured one (COD 2006166) in space group C2/c."]}, "run_times": {"this_property": ["Our DFT code, r²SCAN single point (30 atoms, 24 k-points): 8 s on 16 vCPUs (AMD EPYC).", "Our DFT code, HSE06 single point with band energies (30 atoms, 18 k-points, bands at 3 k-points): 2.3 min on 16 vCPUs (AMD EPYC).", "Our DFT code, r²SCAN single point with band energies (30 atoms, 60 k-points, bands at 4 k-points): 12 s on 16 vCPUs (AMD EPYC).", "Our DFT code, r²SCAN DFPT Γ-point phonons, permittivity and Born charges with their ground state (30 atoms, 24 k-points, further k-points of its own for the field's response): 94 s on 16 vCPUs (AMD EPYC).", "pydefect, finite-size charge corrections, 11 runs: 2 to 4 s each on 4 vCPUs (AMD EPYC), summing to 27 s.", "Its runs, timed or not, include those on the perfect crystal, and any on an element, but not those behind its hull of competing phases."]}}